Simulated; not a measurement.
{"formula": "Au3Bi5Sb", "space_group": "P31m", "property": "Mössbauer parameters", "of": {"nucleus": "121Sb"}, "method": {"name": "r²SCAN+rVV10", "program": "dft", "known_error": "In our tests its isomer shifts missed 16 measured ones by 0.5 mm/s on average, and its quadrupole couplings missed 83 measured ones of various elements, three of them Sb's, by 10% in the median."}, "notes": ["The parameters are for atoms at rest. Velocities are for the γ ray of 37.13 keV. The coupling is eQVzz, for the ground level's tabulated quadrupole moment Q of −543 mb (Stone, IAEA, INDC(NDS)-0833, 2021).", "The isomer shift is against InSb, from the density at the nucleus by a straight line that is fitted to the measured shifts of 16 sites. In our tests that line put InSb itself at +0.47 mm/s, and not at zero. How well it ranks similar crystals hasn't been tested.", "Spin–orbit coupling is left out, which can move the gradients at and beside Au, Bi and Sb. In our tests it moved some heavy elements' by next to nothing, and Bi's in Bi₂Se₃ by over half."], "caution": "Some of these results are doubtful; see the notes after them.", "structure": {"cell": {"a": 7.365, "c": 5.249}, "sites": [["Au", "3c", 0.3264, 0, 0], ["Bi", "2b", "1/3", "2/3", 0.2683], ["Bi", "3c", 0.6614, 0, 0.7205], ["Sb", "1a", 0, 0, 0.2588]], "relaxed_in": "r²SCAN+rVV10", "starting_structure": "a calculated one, made by putting other elements into a structure from the Materials Project or the Crystallography Open Database and relaxing it with the learned potential PET-OMat"}, "values": {"sites": {"Sb": {"isomer_shift_mm_per_s": -2.1, "quadrupole_coupling_mm_per_s": -0.99, "Vzz_1e21_V_per_m2": 2.25, "asymmetry": 0, "Vzz_axis": "along c"}}}, "ground_state": {"method": "r²SCAN+rVV10", "program": "dft", "energy_above_hull_meV_per_atom": 19, "magnetic_order": "none"}, "notes_on_the_results": {"notes": ["At Sb, a coarser mesh of k-points changes the quadrupole coupling by 0.05 mm/s.", "By Löwdin's projections, Sb's valence shell holds 1.85 s and 3.40 p electrons, of which the p orbital along the axis of Vzz holds 1.10 electrons, and the two across it 1.15 each on average. These counts move charge from anions to cations, so they compare only between sites with like neighbours, and to about 0.03 electron. In our tests an imbalance of under 0.2 electron followed the gradient poorly. In a few test crystals an s electron was worth about −19 mm/s of shift, and a p electron +1.", "The remaining notes are on the crystal's structure and ground state.", "The crystal's relaxation moved far from the starting structure."]}, "run_times": {"this_property": ["r²SCAN+rVV10 single point with electric field gradients, 2 runs (9 atoms): 16 s (768 k-points) and 31 s (1,936 k-points) on 16 vCPUs (AMD EPYC).", "r²SCAN+rVV10 single point (9 atoms, 490 k-points): 19 s on 16 vCPUs (AMD EPYC).", "Together these used 18 vCPU-minutes."]}}